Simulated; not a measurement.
{"formula": "CuC2O4·3H2O", "space_group": "Pcca", "property": "magnetic ground state among collinear orders", "method": {"name": "r²SCAN+rVV10", "program": "dft", "known_error": "On insulators without a U in our tests, it told rightly whether a magnet has a net moment or is an antiferromagnet in 124 of 135, missed measured ordered moments by 0.4 μB on average, and gave an order to 9 of 22 that really have none. Its competing phases and elements may have used any of our builds. Put on one zero, their energies agreed within 0.13 meV per atom in nine of ten, but about one magnetic run in fifty ended in another state."}, "notes": ["The moments are spins alone, and a site's is that within a sphere whose radius is about 0.4 of its atom's shortest bond.", "A label such as O2 counts that element's sites, in the structure's order.", "r²SCAN binds monovalent Cu in oxides too weakly against divalent Cu and the metal, by about 0.1 eV for each Cu atom in our test against measurement. So it makes Cu₂O unstable against CuO and Cu, though the real one is stable.", "Without a U, the gap in r²SCAN+rVV10 of a compound with moments on an open d shell can be several times too narrow."], "caution": "Some of these results are doubtful; see the notes after them.", "values": {"magnetic_order": "antiferromagnetic", "kind_of_order_is_decided_in_this_method": true, "net_moment_μB_per_formula_unit": 0.0, "site_moments_μB": {"Cu": [0.71, -0.71], "O2": [0.05, -0.05]}, "list_of_orders": [{"order": "spins opposed in none of the Cu–Cu pairs at 4.99 Å, all at 5.27 Å and all at 6.60 Å", "energy_meV_per_magnetic_atom": -21}, {"order": "the ground state's order (spins opposed in none of the Cu–Cu pairs at 4.99 Å, all at 5.27 Å and none at 6.60 Å)", "energy_meV_per_magnetic_atom": -21}, {"order": "spins opposed in all of the Cu–Cu pairs at 4.99 Å, none at 5.27 Å and all at 6.60 Å", "energy_meV_per_magnetic_atom": -21}, {"order": "spins opposed in all of the Cu–Cu pairs at 4.99 Å, none at 5.27 Å and none at 6.60 Å", "energy_meV_per_magnetic_atom": -21}, {"order": "parallel spins", "energy_meV_per_magnetic_atom": 0}]}, "structure": {"cell": {"a": 9.372, "b": 6.599, "c": 9.973}, "sites": [["Cu", "4d", 0.25, 0, 0.1285], ["H", "8f", 0.0331, 0.4126, 0.1805], ["H", "8f", 0.1159, 0.3016, 0.7781], ["H", "8f", 0.2558, 0.2076, 0.358], ["C", "8f", 0.0136, 0.1032, 0.4675], ["O", "4c", 0, 0.5058, 0.25], ["O", "8f", 0.083, 0.1708, 0.1089], ["O", "8f", 0.1278, 0.1914, 0.4942], ["O", "8f", 0.1684, 0.1748, 0.7947]], "relaxed_in": "r²SCAN+rVV10", "starting_structure": "a measured one from the Crystallography Open Database"}, "ground_state": {"method": "r²SCAN+rVV10", "program": "dft", "energy_above_hull_meV_per_atom": 60}, "notes_on_the_results": {"notes": ["By their coarse meshes of k-points, the list's energies can be several meV off.", "Its volume ends 9% smaller than in the measured structure from which it began. The calculation leaves out thermal and zero-point expansion.", "Spins are parallel out to 4.99 Å, and opposed in all of the Cu–Cu pairs at 5.28 Å and in all at 5.34 Å. The spins form alternating (100) layers, 4.7 Å apart.", "This is the lowest state found from 15 collinear starts. The list's distances and energies, per Cu, are from rougher runs with fewer k-points, on the structure relaxed from parallel spins. With the two compared states relaxed and with the full k-points, this state lies 21 meV per Cu below parallel spins. The list leaves out further states, from −10.8 up."]}}